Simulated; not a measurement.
{"formula": "C15H17ClN2", "space_group": "P-1", "property": "relaxed structure and formation energy", "method": {"name": "r²SCAN+rVV10", "program": "dft", "known_error": "On molecular and organic crystals with hydrogen in our tests, none with a Hubbard U, it put 14 formation energies 0.1 eV per atom below their measured enthalpies, and made volumes 5% too small, on average. Its competing phases and elements may have used any of our builds. Put on one zero, their energies agreed within 0.13 meV per atom in nine of ten, but about one magnetic run in fifty ended in another state."}, "notes": ["The hull is built from a list of measured and predicted phases of these elements, in the same method. Most of those were relaxed by a learned potential and then loosely by DFT, which in a few left the potential's cell as it was.", "The formation energy leaves out zero-point energy, which matters with so much hydrogen.", "The cohesive energy is relative to free atoms, and not to free molecules.", "An organic compound can lie far above the hull and still keep, since its bonds change only over high barriers.", "The groups are judged by their atoms' distances, and leave out bonds to metals.", "A label such as C1 counts that element's sites, in the structure's order.", "The formation energy is relative to graphite, H₂ molecules, N₂ molecules and Cl₂ molecules.", "Our list of phases has no other structure of this formula, so none was compared.", "In a crystal of molecules, the gap in r²SCAN+rVV10 was typically 35 to 45% narrower than by G₀W₀ in our tests."], "structure": {"cell": {"a": 7.403, "b": 8.881, "c": 9.925, "alpha": 94.34, "beta": 97.01, "gamma": 104.07}, "sites": [["C", "2i", 0.005, 0.2191, 0.0828], ["C", "2i", -0.003, 0.0474, 0.716], ["C", "2i", 0.0341, 0.8001, 0.7692], ["C", "2i", 0.0488, 0.2041, 0.6942], ["C", "2i", 0.1326, 0.969, 0.7606], ["C", "2i", 0.1356, 0.6834, 0.715], ["C", "2i", 0.1551, 0.2107, 0.3245], ["C", "2i", 0.1566, 0.364, 0.0696], ["C", "2i", 0.2397, 0.2812, 0.7213], ["C", "2i", 0.3225, 0.0155, 0.4029], ["C", "2i", 0.3231, 0.4867, 0.3683], ["C", "2i", 0.3205, 0.0479, 0.7908], ["C", "2i", 0.3271, 0.3373, 0.2989], ["C", "2i", 0.3413, 0.3484, 0.1465], ["C", "2i", 0.3742, 0.2059, 0.7706], ["H", "2i", 0.0549, 0.7359, 0.3439], ["H", "2i", 0.0466, 0.1169, 0.0421], ["H", "2i", 0.059, 0.5631, 0.7214], ["H", "2i", 0.121, 0.4695, 0.11], ["H", "2i", 0.1318, 0.234, 0.4308], ["H", "2i", 0.1518, 0.6964, 0.6084], ["H", "2i", 0.1691, 0.3732, 0.9621], ["H", "2i", 0.2752, 0.7028, 0.7739], ["H", "2i", 0.2815, 0.016, 0.5058], ["H", "2i", 0.2833, 0.4024, 0.7016], ["H", "2i", 0.3409, 0.9007, 0.3712], ["H", "2i", 0.3738, 0.2418, 0.105], ["H", "2i", 0.426, 0.9885, 0.8269], ["H", "2i", 0.458, 0.0998, 0.4076], ["H", "2i", 0.4539, 0.3112, 0.3504], ["H", "2i", 0.4578, 0.4465, 0.1341], ["H", "2i", 0.5215, 0.2681, 0.7892], ["N", "2i", 0.1829, 0.0531, 0.3048], ["N", "2i", 0.3215, 0.6053, 0.4239], ["Cl", "2i", 0.2119, 0.7854, 0.0264]], "relaxed_in": "r²SCAN+rVV10", "before_relaxation": {"source": "a measured one from the Crystallography Open Database", "space_group": "P-1", "cell": {"a": 7.579, "b": 8.996, "c": 10.113, "alpha": 94.11, "beta": 97.93, "gamma": 104.18}, "sites": [["C", "2i", 0.0008, 0.2158, 0.088], ["C", "2i", 0.0018, 0.0478, 0.7161], ["C", "2i", 0.036, 0.8026, 0.7669], ["C", "2i", 0.0531, 0.203, 0.6982], ["C", "2i", 0.1335, 0.9699, 0.7587], ["C", "2i", 0.135, 0.6869, 0.714], ["C", "2i", 0.1496, 0.2079, 0.3263], ["C", "2i", 0.1518, 0.3579, 0.075], ["C", "2i", 0.2389, 0.279, 0.7259], ["C", "2i", 0.3131, 0.0137, 0.4035], ["C", "2i", 0.314, 0.4836, 0.3695], ["C", "2i", 0.3176, 0.0477, 0.79], ["C", "2i", 0.3183, 0.3328, 0.3025], ["C", "2i", 0.3317, 0.3424, 0.1532], ["C", "2i", 0.3699, 0.2037, 0.7725], ["H", "2i", 0.0365, 0.7442, 0.3321], ["H", "2i", 0.0414, 0.1237, 0.0561], ["H", "2i", 0.0647, 0.5818, 0.7221], ["H", "2i", 0.1215, 0.452, 0.1116], ["H", "2i", 0.1315, 0.2269, 0.4216], ["H", "2i", 0.145, 0.6981, 0.6195], ["H", "2i", 0.1634, 0.366, 0.9793], ["H", "2i", 0.2587, 0.7066, 0.7666], ["H", "2i", 0.2731, 0.0147, 0.4916], ["H", "2i", 0.2771, 0.3848, 0.7127], ["H", "2i", 0.3264, 0.9108, 0.376], ["H", "2i", 0.361, 0.2484, 0.1154], ["H", "2i", 0.407, 0.9958, 0.8228], ["H", "2i", 0.4319, 0.0898, 0.409], ["H", "2i", 0.4315, 0.306, 0.346], ["H", "2i", 0.4329, 0.4325, 0.1438], ["H", "2i", 0.4963, 0.2586, 0.7926], ["N", "2i", 0.1767, 0.052, 0.3054], ["N", "2i", 0.3137, 0.5997, 0.4212], ["Cl", "2i", 0.2095, 0.7859, 0.021]]}}, "values": {"formation_energy_eV_per_atom": -0.063, "energy_above_hull_meV_per_atom": 191, "cohesive_energy_eV_per_atom": 4.81, "band_gap_eV": 3.59, "gap_is_direct": true, "least_direct_gap_eV": 3.59, "density_g_per_cm3": 1.39, "volume_Å3_per_atom": 8.92, "magnetic_order": "none", "covalent_groups_of_non_metals_per_formula_unit": {"C15H17ClN2": 1}, "dimensions_of_bonding": 0, "is_polar": false, "nearest_neighbours_Å": {"C–H": 1.08, "C–N": 1.16, "C–C": 1.38, "C–Cl": 1.81}, "neighbours": {"C1": "1 H at 1.09 Å, 2 C at 1.51 and 1.55 Å (C–C–C 114°) and 1 Cl at 1.81 Å", "C2": "2 C at 1.39 and 1.40 Å and 1 N at 1.39 Å", "C3": "4 C at 1.51 to 1.56 Å", "C4, C9, C12 and C15": "1 H at 1.08 to 1.09 Å and 2 C at 1.38 to 1.40 Å (C–C–C 118 to 122°)", "C5": "3 C (1 at 1.38, 1 at 1.40 and 1 at 1.51 Å)", "C6": "3 H at 1.09 Å and 1 C at 1.52 Å", "C7": "1 H at 1.10 Å, 1 N at 1.47 Å and 2 C at 1.54 and 1.56 Å", "C8 and C14": "2 H at 1.09 Å (107° apart) and 2 C at 1.51 to 1.54 Å (C–C–C 108 to 111°)", "C10": "3 H (2 at 1.09 and 1 at 1.10 Å) and 1 N at 1.45 Å", "C11": "1 N at 1.16 Å and 1 C at 1.46 Å (N–C–C 179°)", "C13": "1 H at 1.10 Å and 3 C (1 at 1.46 and 2 at 1.54 Å)", "H1, H2, H3, H4, H5, H6, H7, H8, H9, H10, H11, H12, H13, H14, H15, H16 and H17": "1 C at 1.08 to 1.10 Å", "N1": "3 C (1 at 1.39, 1 at 1.45 and 1 at 1.47 Å)", "N2": "1 C at 1.16 Å", "Cl": "1 C at 1.81 Å"}, "lowest_mixture_of_other_formulas": [{"formula": "CH4", "space_group": "I-43m", "share_of_atoms": 0.357, "formation_energy_eV_per_atom": -0.258, "structure_is_from": "the Materials Project"}, {"formula": "C", "share_of_atoms": 0.357}, {"formula": "NH4Cl", "space_group": "P-43m", "share_of_atoms": 0.171, "formation_energy_eV_per_atom": -0.706, "structure_is_from": "the Materials Project"}, {"formula": "NH3", "space_group": "P2_13", "share_of_atoms": 0.114, "formation_energy_eV_per_atom": -0.365, "structure_is_from": "the Materials Project"}], "energy_above_that_mixture_meV_per_atom": 191}, "measured": ["Measured at 173 K: a = 7.579 Å, b = 8.996 Å, c = 10.113 Å, α = 94.11°, β = 97.93° and γ = 104.18° (Touchette et al., Chemical Science, 2019; COD 1551984). The relaxed volume is 5.1% smaller. In the measured cell, the relaxed fractional coordinates put every atom but H within 0.12 Å of its measured place, and every H within 0.24 Å. A measured place of H is often rough, above all where it was found with X-rays, which hardly see H and put it too near the atom that it is bonded to."], "notes_on_the_results": {"notes": ["DFT reaches this structure both by itself and after a learned potential has taken the relaxation's first steps. No distortion of lower symmetry was looked for, except any that an order of spins or orbitals brings, so the crystal may be unstable against one.", "Its volume ends 5% smaller than in the measured structure from which it began. The calculation leaves out thermal and zero-point expansion.", "The strongest bonds, judged by their lengths, form separate C₁₅H₁₇N₂Cl groups, and the shortest contact between those is H–H at 2.09 Å. Between atoms other than H it is C–C at 3.14 Å.", "No moments survive from a start with parallel spins.", "The band gap is direct, at the zone-boundary point k = (0.5, −0.5, 0). The conduction bands are as low at the zone-boundary point k = (0, 0.5, 0), to within 0.01 eV. Here k is in the reciprocal axes of the conventional cell."]}, "run_times": {"relaxation_and_ground_state": ["The learned potential PET-MAD, first guess at the structure, which DFT may not use (70 atoms): 39 s on 4 vCPUs (Intel Xeon).", "r²SCAN+rVV10 single point, 2 runs (70 atoms, 18 k-points, spin-polarised): 26 to 27 s each on 16 vCPUs (Intel Xeon).", "r²SCAN+rVV10 relaxation, 4 runs (70 atoms): from 24 s (12 k-points, 9 steps) to 39 s (18 k-points, 12 steps) on 16 vCPUs, summing to 2.0 min.", "r²SCAN+rVV10 single point with band energies, 3 runs (70 atoms, 18 k-points): from 9 s (bands at 31 k-points) to 25 s (bands at 15 k-points) on 16 vCPUs, summing to 52 s.", "Together these used 63 vCPU-minutes."]}}